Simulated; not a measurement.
{"formula": "Sr6Sc2Al4O15", "space_group": "C2", "property": "point defect", "of": {"defect": "Si on Al's site", "site": ["Al", "4c", 0.0153, 0.5007, 0.2283]}, "method": {"name": "r²SCAN supercell at one k-point, searched from several starting structures in PBEsol, relaxed in VASP, given its energies by single points in our DFT code, corrected for its size, and set against HSE06's band edges", "program": "VASP 6.6.1 for the supercells' structures, with our DFT code for their energies, our DFT code for the band edges and the permittivity, and pydefect 0.10.1 for the correction", "known_error": "Twenty donors' levels were 0.15 eV from measured ones on average, but the seven deeper than 0.1 eV were 0.4 off and the worst 1.4; formation energies were 0.5 eV off for Schottky and Frenkel pairs, nearly all in halides, and a like calculation of neutral oxygen vacancies was 0.8 eV off. All those tests but the oxygen vacancies' had VASP's energies for the supercells, and not our DFT code's. The cells weren't relaxed again in our DFT code, which would usually change the energies only slightly."}, "notes": ["The remaining notes are on the crystal's structure and ground state.", "The gap in r²SCAN is typically 20 to 30% too narrow, by our tests."], "caution": "Some of these results are doubtful; see the notes after them.", "structure": {"cell": {"a": 17.215, "b": 5.626, "c": 7.559, "beta": 91.33}, "sites": [["Sr", "2a", 0, 0, 0], ["Sr", "2b", 0, 0.9401, 0.5], ["Sr", "4c", 0.1621, 0.5464, 0.9722], ["Sr", "4c", 0.1736, 0.5268, 0.4983], ["Sc", "4c", 0.1583, 0.0263, 0.2489], ["Al", "4c", 0.0153, 0.5007, 0.2283], ["Al", "4c", 0.1923, 0.0352, 0.7552], ["O", "2a", 0, 0.4846, 0], ["O", "4c", 0.0549, 0.2225, 0.2779], ["O", "4c", 0.0707, 0.6064, 0.6894], ["O", "4c", 0.0874, 0.7222, 0.2537], ["O", "4c", 0.1401, 0.03, 0.9535], ["O", "4c", 0.1616, 0.0296, 0.5303], ["O", "4c", 0.2383, 0.3012, 0.2278], ["O", "4c", 0.2472, 0.3006, 0.7664]], "relaxed_in": "r²SCAN", "starting_structure": "a guess, made by putting other elements into another crystal's structure, and relaxing or resizing it with learned potentials"}, "values": {"host_band_gap_eV": 5.78, "stable_charges": null, "transition_levels": [{"charges": "+1/0", "above_valence_band_eV": null, "below_conduction_band_eV": null}], "formation_energy_with_fermi_level_at_valence_band_top_eV": {"+1": -3.95, "0": null}, "formation_energy_with_fermi_level_in_mid_gap_eV": -1.07, "growth_for_these_energies": {"favours_the_defect": "most", "chemical_potentials_from_elements_at_0_K_eV": {"Si": -0.17, "Al": -0.64}, "in_equilibrium_with": ["solid Sr₃Al₄O₉ (structure by analogy)", "solid Sr₂ScAlO₅ (structure by analogy)", "solid Sr₁₃Si₁₄O (structure by analogy)", "solid Sr₂SiO₄ from the Materials Project"]}}, "ground_state": {"method": "r²SCAN", "program": "our DFT code", "energy_above_hull_meV_per_atom": 0, "magnetic_order": "none"}, "notes_on_the_results": {"notes": ["Charges from +1 to −3 were calculated, in a supercell of 108 atoms whose images lie 11.7 Å apart. There, at one mean-value k-point, away from Γ, VASP relaxed 21 defect structures with PBEsol, and then, with r²SCAN, the best at each charge that the defect held. A relaxation stops, often at its first step in the second functional, once it is predicted to gain under 4 meV more in the first or 8 meV in the second, and that gain is counted. One that runs out of steps may have up to 50 meV left. The size correction (after Kumagai and Oba) uses a static permittivity of 13.2 to 18.2 by axis. Of two sites it is on the one that is lowest at a charge of +1, by 0.26 eV in PBEsol. Its other charges were started only there, and on another site its levels may differ.", "Aligned by the mean electrostatic potential, HSE06's valence-band top lies 0.77 eV below r²SCAN's, and its conduction-band bottom 0.20 eV above r²SCAN's, whose gap is 4.81 eV with the supercell's settings. Unless it is said below, a deep level stays put while those edges move, so its depth changes by that edge's shift.", "The formation energies and levels are from single points in our DFT code with r²SCAN, at the same k-point, on the structures that VASP relaxed: the perfect cell's and the defect's at charges of +1, 0, −1, −2 and −3. The elements' energies are our DFT code's too, as the chemical potentials are. The structures, the spins, the orbitals that decide which states count, the trapped electron's binding and the relaxation that follows a capture are VASP's. So are r²SCAN's own gap and band edges above.", "The level (+1/0) isn't settled: at a charge of 0, the search for a trapped electron found only one that has at most a quarter of its orbital on any one atom, and whose depth this method can't give.", "At a charge of +1, it has 4 O at 1.61 to 1.64 Å, where Al had 4 O at 1.73 to 1.77 Å. At a charge of −1, it has 3 O at 1.69 to 1.73 Å, where Al had 4 O at 1.73 to 1.77 Å (of which 1 O is now 2.67 Å away), and one O atom has moved 1.3 Å away from the defect's site. At a charge of −3, it has 3 O at 1.68 to 1.72 Å, where Al had 4 O at 1.73 to 1.77 Å (of which 1 O is now 2.71 Å away), and 2 O atoms have moved 1.3 to 1.4 Å off their sites.", "The following capture's numbers are only for information, and aren't settled, since the energy of one of its two charges isn't. At a charge of −3 the defect can capture a hole from the valence-band top, which frees 5.37 eV. The atoms then move, by 9.8 amu^½ Å in mass-weighted distance, and give 1.60 eV to phonons, so the emission peaks at 3.76 eV. Of that relaxation, 0.20 eV is the correction for the cell's size, mostly for the ions' polarisation beyond it. The motion and its forces are only those within the cell. By the forces that set off that motion, the phonons' mean energy is 45 meV, and so the Huang–Rhys factor is 35. That makes the band 0.63 eV wide at half its height in the cold, and 0.76 eV at 300 K. The two states' parabolas cross 2.2 eV up, which is the classical barrier to capture without light. Any error in HSE06's gap passes into these energies. This capture is at the level (−2/−3), 5.37 eV above the valence-band top and 0.41 eV below the conduction-band bottom. That isn't among the levels above, since the state at a charge of −2 misses being stable by 0.13 eV where it comes nearest. In that state, with one unpaired electron, it has 3 O at 1.70 to 1.77 Å, where Al had 4 O at 1.73 to 1.77 Å (of which 1 O is now 2.65 Å away), and one O atom has moved 1.3 Å away from the defect's site.", "These further numbers aren't settled. A state at a charge of 0 isn't counted, since a carrier might trap itself more deeply. If it is counted, then by r²SCAN's own states, at +1, 0, −1, −2 and −3, the metastable (+1/0) lies 0.25 eV below the conduction-band bottom. At a charge of 0 the search for a trapped electron found one that is bound by 0.73 eV, but only 15% of it lies on its leading atom. The distortion that traps the electron costs 1.72 eV, so that its light would peak at 3.32 eV.", "At a charge of −1, but for the move of the conduction-band bottom to HSE06's, electrons are bound hardly more deeply than in the perfect crystal, if at all, and may lie on the host. So that charge isn't counted. At a charge of −3, but for the move of the conduction-band bottom to HSE06's, electrons are bound hardly more deeply than in the perfect crystal, if at all, and may lie on the host. So that charge isn't counted. Whether a charge more negative than 0 is stable isn't known, since that turns on an energy that this method can't give.", "These numbers aren't settled, and are only for information. The charges that came out stable are +1, −1 and −3. With the Fermi level at the valence-band top, the formation energy came out at 1.79 eV or less at a charge of 0, 6.24 eV at −1, 11.86 eV at −2 and 17.22 eV at −3. A bound isn't a run's energy, but that of the next charge with a weakly bound carrier added. Counted from the valence-band top, the runs put the level (+1/−1) at 5.10 eV and the level (−1/−3) at 5.49 eV.", "O₂ is taken as no richer than at 1000 K and 1 bar, and all else is at 0 K. With the Fermi level less than 3.95 eV above the valence-band top its energy is below zero, so it would form until it had pushed the Fermi level back.", "Only the nearest neighbours are listed, so longer bonds may be left out. HSE06 often makes so wide a gap too narrow, by a few tenths of an eV or, in the widest, by over 2 eV, so levels may lie further from one edge or both than is given, and one just inside the true gap may be missed. The edges' error also passes into the formation energies of charged states, and of those with a shallow or localised carrier."]}, "run_times": {"this_property": ["Our DFT code, r²SCAN single point (27 atoms, 24 k-points): 25 s on 4 vCPUs (Intel Xeon).", "Our DFT code, HSE06 single point with band energies (27 atoms, 15 k-points, bands at 2 k-points): 97 s on 16 vCPUs (Intel Xeon).", "Our DFT code, r²SCAN single point with band energies (27 atoms, 50 k-points, bands at 4 k-points): 13 s on 16 vCPUs (Intel Xeon).", "Our DFT code, r²SCAN DFPT Γ-point phonons, permittivity and Born charges with their ground state (27 atoms, 24 k-points, further k-points of its own for the field's response): 82 s on 16 vCPUs (Intel Xeon).", "pydefect, finite-size charge corrections, 31 runs: 2 to 5 s each on 4 vCPUs, summing to 80 s.", "Our DFT code, r²SCAN single point, 6 runs (108 atoms, 1 k-point): from 55 s to 2.7 min (spin-polarised, charged cell) on 4 vCPUs (Intel Xeon), summing to 9.4 min.", "Its runs, timed or not, include those on the perfect crystal, and any on an element, but not those behind its hull of competing phases."]}}